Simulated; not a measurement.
{"formula": "SrAg2As2", "space_group": "I4/mmm", "property": "optical response and colour of a metal", "method": {"name": "r²SCAN", "program": "dft", "known_error": "In our tests on 21 metals, its reflectance near 633 nm missed the measured one by 4 percentage points in the median, but by 19 to 28 in copper, TiN and AuAl₂, and in an earlier test by 38 in VN."}, "notes": ["The spectrum is that of independent particles, without local fields or spin–orbit coupling. The free electrons' damping isn't calculated, but taken as 0.1 eV. The transitions between bands are smeared by 0.1 eV, and their lifetimes, which would smooth peaks and dips, are left out.", "A reflectance is a flat surface's at normal incidence, and the colour is that of its mirror reflection in daylight. They and ε are means over polarisations. The film is free-standing and has that mean ε, and the sunlight is AM1.5G. The sphere is far smaller than the wavelength, and a value for a range is a mean over photon energy.", "r²SCAN puts the filled d bands of Ag too high, so any transitions from them begin too low, in a true metal by some tenths of an eV.", "The lowest plasmon is taken as the first energy at which ε₁ rises through zero with an ε₂ under 2, or under 5 if that zero is sharp. The strongest peak of energy loss can lie far higher. Over 8 eV ε₁ often grazes zero, so the plasmon can be many eV wide, and another zero could have counted. Its energy hasn't been tested against measurement."], "structure": {"cell": {"a": 4.382, "c": 11.584}, "sites": [["Sr", "2a", 0, 0, 0], ["Ag", "4d", 0, 0.5, 0.25], ["As", "4e", 0, 0, 0.3888]], "relaxed_in": "r²SCAN", "starting_structure": "a calculated one from the Alexandria database"}, "values": {"unscreened_plasma_energy_of_free_electrons_eV": 3.13, "least_unscreened_plasma_energy_over_polarisations_eV": 3.04, "polarisation_of_plasmon_and_onset": "none, as they are those of the mean ε", "lowest_plasmon_eV": 13.35, "interband_onset_eV": null, "reflectance_percent": {"450 nm": 42, "550 nm": 40, "633 nm": 41, "650 nm": 41}, "permittivity_at_633_nm": {"ε1": -0.35, "ε2": 13}, "interband_ε2": {"0.5 eV": 20, "0.75 eV": 14, "1 eV": 13, "1.25 eV": 14, "1.5 eV": 15, "2 eV": 12, "3 eV": 9.2, "5 eV": 9.5}, "plasmonic_quality_−ε1/ε2_at_633_nm": 0.03, "colour_CIELAB": {"L*": 70, "a*": 1, "b*": -2, "C*": 2}, "sunlight_absorbed_by_an_opaque_piece_percent": 57, "daylight_through_a_10_nm_film_percent": 44, "width_of_hyperbolic_range_eV": 0.0, "absorption_of_a_small_sphere_in_water_um2_per_um3": {"400 to 700 nm": 12, "700 to 1350 nm": 7.2}, "mean_interband_ε2_from_800_to_2500_nm": 15}, "ground_state": {"method": "r²SCAN", "program": "dft", "energy_above_hull_meV_per_atom": 41, "magnetic_order": "none"}, "notes_on_the_results": {"notes": ["The free electrons' plasma energy is 3.13 eV (3.0 across c and 3.3 along c). The mean ε₁ first rises through zero at 0.84 eV, but with an ε₂ of 15 that is too damped to count as a plasmon. The lowest zero that is sharp, or has little loss, is the plasmon at 13.35 eV.", "Up to 8 eV, the mean ε₂ of the transitions between bands has local peaks of 19 at 1.6 eV and 9.8 at 5.1 eV. It is already over 1 at 0.3 eV, the lowest energy that is looked at, so no onset is given. A clear window, in which it stays under 1 just above the plasmon, is looked for only where the plasmon lies under 5 eV.", "At 633 nm, by axis, ε is 6.7 + 4.9i across c and −15 + 28i along c. Depending on the polarisation, it reflects 26% across c and 70% along c, a contrast of 44 points.", "Between 0.5 and 5 eV, a small sphere of it in water absorbs with its most prominent peak at 0.94 eV, where its cross-section for each volume is 12 μm² per μm³ and ε is −2.0 + 5.5i for the polarisation that absorbs most. By 5 eV that cross-section has risen further, to 49. The sphere's plasmon needs ε₁ near −3.5 and a small ε₂.", "From 1.66 eV to 5.14 eV, ε₁ is negative for one polarisation and positive for another, and that is the widest of several such stretches. But to count as hyperbolic it has to be larger in size than ε₂ in both, and no such range is 0.05 eV wide. Within that stretch it comes nearest at 2.24 eV, where ε is 8.0 + 4.2i across c and −12 + 16i along c."]}, "run_times": {"this_property": ["r²SCAN single point with independent-particle optics (5 atoms, 512 k-points, 77 bands, k·p interpolation between the k-points): 52 s on 4 vCPUs (AMD EPYC)."]}}